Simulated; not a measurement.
{"formula": "Ag3NbCl8", "space_group": "C222", "property": "refractive index and optical absorption", "method": {"name": "r²SCAN+rVV10 by independent particles, moved to HSE06's gap, without excitons, local fields, phonons or spin–orbit coupling", "program": "dft", "known_error": "In our tests on 54 crystals with direct gaps over 1.2 eV, it missed the refractive index measured below the gap by 3% on average, while Abbe numbers were about a quarter too high, and absorption near the edge was often only half the measured."}, "notes": ["The onsets share the error of HSE06's gap. In our tests on nine compounds of Cu with an early transition metal, HSE06 was usually too wide, by 0.3 eV on average, and in two such oxides of Ag it was within 0.25.", "Coordinates of k are in the reciprocal axes of the conventional cell.", "The remaining notes are on the crystal's structure and ground state.", "r²SCAN+rVV10 puts Cu's and Ag's filled d levels too high, so such a compound's gap is typically 1 to 2 eV too narrow, and can close."], "values": {"refractive_index_at_long_wavelengths": 2.2, "electronic_permittivity": 4.85, "refractive_index_at_589_nm": 2.72, "refractive_index_at_589_nm_by_polarisation": {"along a": 2.36, "along b": 2.45, "along c": 3.35}, "birefringence_at_long_wavelengths": 0.215, "birefringence_at_589_nm": 0.989, "abbe_number": null, "onset_of_direct_absorption_at_1_per_μm_eV": 1.96, "onset_above_band_gap_eV": 0.01, "onset_of_direct_absorption_at_10_per_μm_eV": 2.25, "direct_absorption_at_589_nm_per_μm": 7.8, "efficiency_of_an_ideal_solar_cell_0.5_μm_thick_by_direct_absorption_percent": 23.4}, "structure": {"cell": {"a": 8.708, "b": 8.251, "c": 8.487}, "sites": [["Ag", "2a", 0, 0, 0], ["Ag", "4k", 0.25, 0.25, 0.8562], ["Nb", "2d", 0, 0, 0.5], ["Cl", "4g", 0, 0.2952, 0], ["Cl", "4h", 0, 0.2819, 0.5], ["Cl", "8l", 0.1955, 0.014, 0.3017]], "relaxed_in": "r²SCAN+rVV10", "starting_structure": "a calculated one from the Alexandria database"}, "ground_state": {"method": "r²SCAN+rVV10", "program": "dft", "energy_above_hull_meV_per_atom": 57, "magnetic_order": "none"}, "notes_on_the_results": {"notes": ["Every transition is moved up by 0.72 eV, which makes the least direct gap 1.96 eV, as in HSE06. That is also its band gap, to within 0.02 eV.", "The transition across r²SCAN+rVV10's least direct gap, at the zone-boundary point k = (0.5, 0.5, 0.5), is weak: its Kane energy 2|p|²/m is 0.32 eV, as a mean over polarisations (0.00 along a, 0.00 along b and 0.97 along c). The first transition at that point whose mean Kane energy is 1 eV or more lies 2.89 eV higher.", "Some polarisation reaches 1 per μm at 1.96 eV, and at 2.26 eV all of them do, a spread of 0.30 eV. By axis, it is first reached at 2.26 eV along a, 2.14 eV along b and 1.96 eV along c.", "Up to 9 eV, the mean ε₂, smoothed by 0.1 eV, has peaks of 3.8 at 2.4 eV, 3.3 at 3.3 eV, 3.4 at 4.0 eV and 4.1 at 8.4 eV.", "Light of 589 nm lies above the direct gap, so the index there is the real part of a complex one, which we haven't tested and which can change fast with the wavelength. The mean index doesn't rise from 656 nm to 486, where it is 2.58 and 2.20, so it has no Abbe number.", "The mean indices, the absorption, its onsets and the efficiency are from n and k averaged over the three principal polarisations, whose permittivities are the eigenvalues of the complex tensor. The electronic permittivity is the mean of those eigenvalues in the static limit, and so needn't be the mean index squared. At 589 nm the three polarisations have indices of 2.36, 2.45 and 3.35, and coefficients 4πk/λ of 0.35, 0.61 and 23 per μm. Where the polarisations differ much, a real film or powder can be far from their mean, depending on its grains' size and orientation.", "Sunlight (AM1.5G) offers 15.6 mA/cm² above the band gap of 1.95 eV, of which a film 500 nm thick on a mirror, with no reflection at its front, absorbs 15.3. With only the radiative loss of a perfect absorber with that gap, a film's efficiency would be 23.4%."]}, "run_times": {"this_property": ["HSE06 single point with band energies (12 atoms, 64 k-points, bands at 2 k-points): 53 s on 16 vCPUs (Intel Xeon).", "r²SCAN+rVV10 single point with independent-particle optics (12 atoms, 72 k-points, 36-point k-mesh for the optics, 124 bands, k·p interpolation between the k-points): 81 s on 4 vCPUs (Intel Xeon).", "r²SCAN+rVV10 single point with independent-particle optics (12 atoms, 72 k-points, 1 k-point for the optics, 24 empty bands): 53 s on 4 vCPUs (Intel Xeon).", "Together these used 23 vCPU-minutes."]}}